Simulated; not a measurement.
{"formula": "GeSiSe3", "space_group": "C2/m", "property": "point defect", "of": {"defect": "Se vacancy", "site": ["Se", "4i", 0.312, 0, 0.1205]}, "method": {"name": "r²SCAN+rVV10 supercell at one k-point, searched from several starting structures in PBEsol, corrected for its size, and set against HSE06's band edges", "program": "VASP 6.6.1, with our DFT code for the band edges and the permittivity, and pydefect 0.10.1 for the correction", "known_error": "Seven anion vacancies' levels were 0.6 eV from measured ones on average; formation energies were 0.5 eV off for Schottky and Frenkel pairs, nearly all in halides, and a like calculation of neutral oxygen vacancies was 0.8 eV off."}, "caution": "Some of these results are doubtful; see the notes after them.", "values": {"host_band_gap_eV": 1.54, "stable_charges": [0], "further_charges_may_be_stable": true, "transition_levels": [], "formation_energy_with_fermi_level_at_valence_band_top_eV": {"+2": 1.57, "+1": 1.15, "0": 0.69}, "formation_energy_with_fermi_level_in_mid_gap_eV": 0.69, "growth_for_these_energies": {"favours_the_defect": "most", "chemical_potentials_from_elements_at_0_K_eV": {"Se": -0.48}, "in_equilibrium_with": ["the phases into which the crystal would decompose, in its place", "elemental Ge", "solid GeSe from Alexandria"]}, "opposite_growth": {"chemical_potentials_from_elements_at_0_K_eV": {"Se": -0.42}, "in_equilibrium_with": ["the phases into which the crystal would decompose, in its place", "solid GeSe from Alexandria", "solid GeSe₂ from the Materials Project"], "adds_to_formation_energy_eV": 0.06}}, "structure": {"cell": {"a": 11.943, "b": 3.627, "c": 11.646, "beta": 91.08}, "sites": [["Ge", "4i", 0.101, 0, 0.1245], ["Si", "4i", 0.3911, 0, 0.296], ["Se", "4i", 0.1478, 0, 0.5868], ["Se", "4i", 0.312, 0, 0.1205], ["Se", "4i", 0.4155, 0, 0.7193]], "relaxed_in": "r²SCAN+rVV10", "starting_structure": "a calculated one from the Alexandria database"}, "ground_state": {"method": "r²SCAN+rVV10", "program": "our DFT code", "energy_above_hull_meV_per_atom": 63, "magnetic_order": "none"}, "notes_on_the_results": {"notes": ["From another starting structure this defect rearranged the whole cell, so a lower form exists, its energies are upper limits, and its levels may be wrong.", "Charges from +2 to 0 were calculated, in a supercell of 50 atoms whose images lie 10.9 Å apart. There, at one mean-value k-point, away from Γ, VASP relaxed nine defect structures with PBEsol, and then, with r²SCAN+rVV10, the best at each charge that the defect held. A relaxation stops, often at its first step in the second functional, once it is predicted to gain under 4 meV more in the first or 8 meV in the second, and that gain is counted. One that runs out of steps may have up to 50 meV left. The size correction (after Kumagai and Oba) uses a static permittivity of 7.3 to 11.8 by axis. Of two sites it is on the one that is lowest at a charge of +2, by 0.72 eV in PBEsol. Its other charges were started only there, and on another site its levels may differ.", "Aligned by the mean electrostatic potential, HSE06's valence-band top lies 0.28 eV below r²SCAN+rVV10's, and its conduction-band bottom 0.21 eV above r²SCAN+rVV10's, whose gap is 1.05 eV with the supercell's settings. Unless it is said below, a deep level stays put while those edges move, so its depth changes by that edge's shift.", "The defect is neutral at every Fermi level, with no level in the gap. No positive state was found to be stable in the gap (though the crossing (+1/0) lies only 0.47 eV inside the valence band).", "At a charge of 0, one Ge atom nearby moves 1.0 Å towards the site, and then has 2 Se at 2.61 Å and 1 Si at 2.62 Å.", "These energies put the crystal 63 meV per atom above its competing phases of other formulas, so it is taken as level with them, which narrows the chemical potentials' range or fixes them.", "At a charge of +1 at least one starting structure didn't settle, or rearranged the whole cell, and is left out. It didn't settle on every site, so a lower one may have been missed. No run was made at a negative charge, since the search stops where PBEsol shows no level of the defect's own for more electrons, so such a state isn't ruled out.", "No growth is in equilibrium with so unstable a crystal. Its own atoms' chemical potentials are on average 0.06 eV higher than those that are used, and one element's may be many times that, which would shift the formation energies, but not the levels.", "At a charge of +1, where it isn't stable, the last carriers may be the band's own, which only so small a cell holds near the defect. Only the nearest neighbours are listed, so longer bonds may be left out.", "The remaining notes are on the crystal's structure and ground state.", "At its size, the gap in r²SCAN+rVV10 is typically 20 to 40% too narrow, by our tests, and can be under half the real one."]}, "run_times": {"this_property": ["Our DFT code, r²SCAN single point, 2 runs (10 atoms): 9 s (48 k-points) and 18 s (160 k-points) on 4 vCPUs (Intel Xeon 6975P-C).", "Our DFT code, r²SCAN single point with band energies, 3 runs (10 atoms, 48 k-points): from 9 s (bands at 10 k-points) to 17 s (bands at 31 k-points) on 4 vCPUs (Intel Xeon), summing to 42 s.", "Our DFT code, HSE06 single point with band energies (10 atoms, 96 k-points, bands at 2 k-points): 35 min on 16 vCPUs (AMD EPYC).", "Our DFT code, r²SCAN single point with band energies (10 atoms, 96 k-points, bands at 4 k-points): 15 s on 4 vCPUs (AMD EPYC).", "Our DFT code, r²SCAN DFPT Γ-point phonons, permittivity and Born charges with their ground state (10 atoms, 96 k-points, 324-point k-mesh for the density and further k-points of its own for the field's response): 1.9 min on 16 vCPUs (AMD EPYC).", "pydefect, finite-size charge corrections, 8 runs: 2 to 3 s each on 4 vCPUs (Intel Xeon), summing to 19 s.", "Its runs, timed or not, include those on the perfect crystal, and any on an element, but not those behind its hull of competing phases."]}}